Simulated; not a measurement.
{"formula": "Na2PuGeSe4", "space_group": "P2/m", "property": "effective masses", "method": {"name": "r²SCAN+rVV10 without spin–orbit coupling or phonons, as the bare bands' conductivity masses, averaged over each edge's carriers at 300 K", "program": "The DFT code and BoltzTraP2 26.3.1", "known_error": "We have no test on magnets or on bands as narrow as its electrons', whose masses depend strongly on the functional, and whose real carriers often hop as small polarons."}, "notes": ["A carrier's mass is the harmonic mean over directions.", "The distance to the next band is the least at one k-point, among the states within 0.1 eV of the edge.", "The moments are held in their order, which a real crystal may have lost at 300 K. Another order, even of nearly the same energy, can halve or double a heavy mass.", "In reality an actinide's 5f bands are much changed by spin–orbit coupling and by correlation, which are left out, so the figures for any edge that is made of them are only a rough guide.", "The remaining notes are on the crystal's structure and ground state.", "A partly filled 5f shell has several states in r²SCAN, and a calculation can end in one that is up to 0.1 eV per atom above the lowest, with another gap and another ranking of the magnetic orders.", "r²SCAN puts the filled 5f levels of plutonium too high and the empty ones too low, so the real gap may be much wider than r²SCAN's.", "r²SCAN+rVV10 can choose the wrong magnetic order, or give one to a crystal that really has none."], "caution": "Some of these results are doubtful; see the notes after them.", "structure": {"cell": {"a": 7.112, "b": 4.114, "c": 7.143, "beta": 108.94}, "sites": [["Na", "1a", 0, 0, 0], ["Na", "1e", 0.5, 0.5, 0], ["Pu", "1f", 0, 0.5, 0.5], ["Ge", "1g", 0.5, 0, 0.5], ["Se", "2m", 0.2464, 0, 0.7294], ["Se", "2n", 0.2566, 0.5, 0.2759]], "relaxed_in": "r²SCAN+rVV10", "starting_structure": "a calculated one from the Alexandria database"}, "values": {"electron_mass_mₑ": 17, "electron_masses_by_direction_mₑ": {"at 4° from [10−1]": 15, "at 5° from [101]": 17, "along b": 20}, "electron_density_of_states_mass_mₑ": 13, "effective_density_of_conduction_states_at_300_K_per_cm3": 1.2e+21, "distance_to_the_next_conduction_band_of_its_spin_eV": 0.0, "hole_mass_mₑ": 0.9, "hole_masses_by_direction_mₑ": {"along a": 0.51, "along b": 1.0, "normal to the ab plane": 2.5}, "hole_density_of_states_mass_mₑ": 1.5, "effective_density_of_valence_states_at_300_K_per_cm3": 4.4e+19, "distance_to_the_next_valence_band_of_its_spin_eV": 0.01}, "ground_state": {"method": "r²SCAN+rVV10", "program": "dft", "energy_above_hull_meV_per_atom": 74, "magnetic_order": "antiferromagnetic"}, "notes_on_the_results": {"notes": ["The gap of these bands, 0.30 eV, is well under HSE06's, 0.63, so their edges may be other states than the real ones, or have other shapes.", "The magnetic cell is twice as large as the crystal's primitive cell. That folds the bands, so the next band can be the same one, brought from another wavevector.", "The remaining notes are on the crystal's structure and ground state.", "The ground state's moments on plutonium are the spins alone, without the orbital moments that spin–orbit coupling brings. The real moments on plutonium, and their order, may be quite different, or they may vanish."]}, "run_times": {"this_property": ["r²SCAN+rVV10 single point with band energies, 6 runs (16 atoms, 120 k-points, spin-polarised): from 2.5 min (bands at 42 k-points) to 4.5 min (bands at 320 k-points) on 16 vCPUs (Intel Xeon), summing to 23 min.", "BoltzTraP2, band interpolation and Boltzmann transport (16 atoms, 10 bands, 810 irreducible k-points): 27 s on 4 vCPUs (AMD EPYC).", "Together these used 6.2 vCPU-hours."]}}